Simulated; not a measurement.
{"formula": "La3SbI3", "space_group": "I4_132", "property": "orbital make-up of the electronic states", "method": {"name": "r²SCAN+rVV10, with Löwdin's projections of the states", "program": "our DFT code", "known_error": "In our tests on 61 crystals, our DFT code and VASP agreed within 0.05 eV on a centre and 1 point on a share nine times in ten, but another choice of orbitals often changes a share by 10 to 60% of itself, and typically moves a centre by 0.1 eV, or by 0.3 for an early metal's d and 0.7 for a metal's p."}, "notes": ["Our DFT code projects the states on free atoms' orbitals, made orthogonal by Löwdin's method, and our own script averages over energy, so counts and shares are approximate.", "A shell's centre is the mean energy of the middle 80% of its filled states, over all its element's atoms, and its marks are the means around their 10% and 90% points. Its count includes its share of the bonds, so a formally empty shell has one too.", "Energies are from the Fermi level, and states are counted down to −12 eV, or −17 for La 5d, Sb 5s, Sb 5p and I 5p. A shell may have gaps between its marks, so its centre is a mean and needn't be a level. Weight in a distant band can pull a mark far out, and the centre too.", "Densities of states are of both spins, and are converged to about 5%, except beside narrow peaks and in dips. Those at the Fermi level are averaged over about 0.1 eV, so beside a steep edge they take in its tail.", "The rest of the states lies in shells that aren't named, such as most elements' outer s, or in no orbital, as between the atoms. Most metals' empty p shells aren't projected on, so their neighbours' counts and shares take in part of that weight.", "The d shell of La is wide enough to take in part of the neighbours' states, so its weight in the filled states and at the Fermi level can be too high.", "The f shell of La is empty in the free atom, so its count is mixed in from other states, and its weight in the filled states and at the Fermi level depends much on the projection.", "These states are calculated without spin–orbit coupling, which would split I 5p and Sb 5p."], "structure": {"cell": {"a": 12.843}, "sites": [["La", "24g", 0.125, 0.1164, 0.3664], ["Sb", "8a", 0.125, 0.125, 0.125], ["I", "24h", 0.125, 0.3843, 0.8657]], "relaxed_in": "r²SCAN+rVV10", "starting_structure": "a measured one from the Crystallography Open Database"}, "values": {"filled_shells": {"La 5d": {"electrons_per_atom": 2.2, "centre_eV": -2.85, "lower_mark_eV": null, "upper_mark_eV": -0.3}, "La 4f": {"electrons_per_atom": 0.2, "centre_eV": -2.3, "lower_mark_eV": -5.2, "upper_mark_eV": -0.1}, "Sb 5s": {"electrons_per_atom": 1.4, "centre_eV": -9.59, "lower_mark_eV": -9.7, "upper_mark_eV": -9.4}, "Sb 5p": {"electrons_per_atom": 3.5, "centre_eV": -2.86, "lower_mark_eV": -3.3, "upper_mark_eV": -2.6}, "I 5p": {"electrons_per_atom": 5.2, "centre_eV": -5.02, "lower_mark_eV": -5.8, "upper_mark_eV": -4.3}}, "states_at_the_fermi_level_per_eV_per_atom": 0.58, "mean_states_per_eV_per_atom_in_ranges_from_the_fermi_level": {"−1.5 to 0 eV": 0.29, "−0.3 to 0 eV": 0.43, "0 to 0.3 eV": 0.65, "0 to 1.5 eV": 3.95}, "shares_at_the_fermi_level_percent": {"La 5d": 74, "La 4f": 15, "I 5p": 4, "Sb 5p": 2, "the rest": 6}, "states_at_the_fermi_level_per_eV_per_atom_of_its_element": {"La 5d": 1.01, "La 4f": 0.2, "Sb 5s": 0.001, "Sb 5p": 0.065, "I 5p": 0.048}}, "ground_state": {"method": "r²SCAN+rVV10", "program": "our DFT code", "energy_above_hull_meV_per_atom": 2, "magnetic_order": "none"}, "notes_on_the_results": {"notes": ["Part of La 5d lies far down, among the s bands, which pull its lower mark down to −8.2 eV, so that isn't given as a value.", "Within 1.5 eV of the Fermi level the density of states, per eV and atom and averaged over about 0.1 eV, is highest (13.26) at +1.40 eV. Unaveraged, it is under 0.002, as in a gap or a very light band, from about −2.48 to −1.33 eV."]}, "run_times": {"this_property": ["Our DFT code, r²SCAN+rVV10 single point with density of states (28 atoms, 4×4×4 k-mesh, 8×8×8 k-mesh for the density of states): 6.5 min on 16 vCPUs (Intel Xeon)."]}}